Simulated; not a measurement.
{"property": "formation energy and charge levels of a defect in a 2D semiconductor or insulator", "host": "monolayer MoSSe (Janus 2H)", "formula": "MoSSe", "defect": "I on a site of S", "symbol": "I_S", "series": ["Atoms on a site of S, in monolayer MoSSe, with what is put in changing", "Monolayers with I on the site of an anion, with the host changing"], "method": "Plane-wave PAW DFT in our DFT code, on a free-standing monolayer that repeats only in its plane, with no symmetry and no vibrations. r²SCAN+rVV10 made 62 rough relaxations in a cell of 48 sites at one k-point, from different sites, remade bonds, random moves and net spins, and from the lowest neutral shapes among 120 relaxations in a learned potential. The search had no starts from the learned potential PET-MAD. In 3,051 other cases its starts gave a neutral form over 0.1 eV (4% of a typical gap) below the other first starts' in 1.0%, and such a form of another defect in 2.4%. That test covered only neutral states. r²SCAN+rVV10 relaxed the lowest few at each charge in the main cell of 108 sites at Γ, and HSE06, which has no dispersion here, relaxed the lowest few of those, and each charge's shape at the next. r²SCAN+rVV10 also tried HSE06's lowest. rev-vdW-DF2 relaxed only r²SCAN+rVV10's lowest, or failing that HSE06's. Each of these three functionals has its own lattice, which is held. Forces were brought under 0.025 eV/Å. The charges from −2 to +2 were tried. The screened hybrid is a single point on HSE06's structure. It is r²SCAN with a share of exact exchange that follows the sheet's calculated screening, from 6% at short range to 100% at long range. Spin–orbit coupling is only in the values that name it, which are single points with any moment along the normal. Each listed charge's lowest state in the main cell was tested by our DFT code's search for lower electronic states. A charged cell is corrected to a lone defect by our own form of the dielectric-slab correction (after Komsa and others, Phys. Rev. X 4, 031044), with r²SCAN+rVV10's static polarisabilities and the far atoms' potentials.", "lab_check_and_known_error": "This kind missed its lab check for levels, sites and ionisation energies, and passed it for the type of doping. The levels were measured by tunnelling in Mo and W dichalcogenides on substrates, while these sheets are free, and are themselves uncertain by 0.1 to 0.35 eV. With spin–orbit shifts added, HSE06's one-electron levels missed 21 measured depths by 0.30 eV on average (14% of the gap, against a mark of 10%), mostly by being shallower, and ordered 87% of clearly different pairs rightly. Its charge transition levels missed 12 by 0.29 eV (15%), the screened hybrid's by 0.27 (14%), and both ordered only 55% rightly. HSE06 had the measured type of doping in 24 of 26 cases, and the site, shape or spin in 10 of 14, some of them measured on thicker crystals, and two hosts' ionisation energies missed by 3% on average. Before doubtful measurements were set aside those were 25 of 29, 10 of 15 and, for three hosts, 6%. No formation energy was checked against a measurement. In r²SCAN+rVV10, and mostly in Mo and W dichalcogenides, a cell about twice as large moved formation energies and levels by 0.02 eV on average (under 1% of the mean energy or gap), though a shallow carrier's can move by 0.2. In that functional VASP repeated 49 formation energies to 0.02 eV on average (0.7% of their mean size), and 99 levels to under 0.01 eV (0.3% of the gap). In 59 cases from across this kind, a search with three times the starts found an HSE06 state that was over 0.1 eV lower (4% of a typical gap) at 10 of 195 charges, by up to 0.85 eV, though at none in a Mo or W dichalcogenide.", "definitions": "A defect counts as named while its guests stay near their sites and no other atom leaves its own by most of a bond. Other defects of the same atoms, such as swaps, weren't searched in full. Charge transition levels are thermodynamic, between the lowest shapes and spins found at each charge, and include the weakly screened energy of charging a sheet in vacuum. Of the band gaps, only the screened hybrid's and G₀W₀'s have that energy too, so a level just beyond another method's edge (a negative depth) can be inside a free sheet's gap. The screened hybrid's depths can be a few tenths of an eV too large, as its gap is mostly wider than G₀W₀'s and lacks spin–orbit coupling. A substrate or a dielectric would narrow the gap, and make donors and acceptors shallower. A carrier spreads over the cell if its mean weight on the outer half of the atoms is over 60% of that on all. A charge that is only such a carrier isn't counted, and a method that doesn't hold a charge has no value for its levels. A defect that is positive at mid-gap acts as a donor, and one that is negative as an acceptor, while a neutral one may still be a deep trap. There two charges are given where a level lies within 0.1 eV, and a neutral defect's spread carrier counts as given up. The screening length is 2π times the in-plane polarisability. One-electron levels are Kohn–Sham eigenvalues above that method's valence band, aligned by the far atoms with no charge correction. They're among the ten bands on either side of the last filled one, less those that spread over the cell. Without spin or spin–orbit coupling each holds two electrons. HSE06's solid reservoirs have r²SCAN+rVV10's cells, which are scaled to its own minimum unless they hold layers, chains or molecules. In a limit that is rich in one of the host's elements, the monolayer sets the other's, and no further compound is considered. A method in which the monolayer is unstable against its elements has no such limits. Heights count from the bent sheet, and nearest atoms are in Å from the defect's middle, with z along the normal. Moments are Hirshfeld's. A small v is a vacancy.", "notes": ["At the charge +2, r²SCAN+rVV10 didn't hold a further hole at the defect.", "At the charge -2, HSE06 didn't hold a further electron at the defect."], "host_values": {"vacuum": "Energies count from the mean of the two faces' vacuum levels. In HSE06 that of the S face, at positive z, lies 0.78 eV above the Se face's.", "lattice_constants_Å": {"HSE06": [3.215], "r²SCAN+rVV10": [3.237], "rev-vdW-DF2": [3.236]}, "bonds_in_HSE06_Å": {"Mo–S": [2.4], "Mo–Se": [2.5]}, "band_gap_eV": {"HSE06": 2.1, "screened hybrid": 2.59, "r²SCAN+rVV10": 1.67, "rev-vdW-DF2": 1.61, "r²SCAN+rVV10 with spin–orbit coupling": 1.6, "G₀W₀ from r²SCAN, on HSE06's structure": 2.33}, "valence_band_from_the_vacuum_eV": {"HSE06": -6.07, "screened hybrid": -6.33, "r²SCAN+rVV10": -5.88, "rev-vdW-DF2": -5.86, "r²SCAN+rVV10 with spin–orbit coupling": -5.82}, "static_screening_length_in_r²SCAN+rVV10_Å": 46.3, "formation_energy_eV_per_formula_unit": {"HSE06": -2.58, "r²SCAN+rVV10": -2.38, "rev-vdW-DF2": -2.23}}, "formation_energy_when_neutral_eV": {"from solid I (Cmce) and α-S": {"HSE06": 2.1, "r²SCAN+rVV10": 2.14, "rev-vdW-DF2": 2.16}}, "charge_with_the_Fermi_level_at_mid_gap": {"HSE06": "+1", "screened hybrid": "+1", "r²SCAN+rVV10": "+1", "rev-vdW-DF2": "+1"}, "charges_stable_within_the_gap": {"HSE06": [1, 0], "screened hybrid": [1, 0, -1]}, "charge_transition_levels": [{"transition": "(+1/0)", "from_the_vacuum_eV": {"HSE06": -4.74, "screened hybrid": -4.74, "r²SCAN+rVV10": -4.77, "rev-vdW-DF2": -4.78, "r²SCAN+rVV10 with spin–orbit coupling": -4.77}, "above_the_valence_band_eV": {"HSE06": 1.33, "screened hybrid": 1.59, "r²SCAN+rVV10": 1.11, "rev-vdW-DF2": 1.09, "r²SCAN+rVV10 with spin–orbit coupling": 1.04}, "below_the_conduction_band_eV": {"HSE06": 0.78, "screened hybrid": 1.0, "r²SCAN+rVV10": 0.56, "rev-vdW-DF2": 0.53, "r²SCAN+rVV10 with spin–orbit coupling": 0.55}}, {"transition": "(0/-1)", "from_the_vacuum_eV": {"HSE06": -3.94, "screened hybrid": -3.97, "r²SCAN+rVV10": -4.02, "rev-vdW-DF2": -4.03, "r²SCAN+rVV10 with spin–orbit coupling": -4.02}, "above_the_valence_band_eV": {"HSE06": 2.13, "screened hybrid": 2.36, "r²SCAN+rVV10": 1.86, "rev-vdW-DF2": 1.83, "r²SCAN+rVV10 with spin–orbit coupling": 1.79}, "below_the_conduction_band_eV": {"HSE06": -0.03, "screened hybrid": 0.23, "r²SCAN+rVV10": -0.19, "rev-vdW-DF2": -0.22, "r²SCAN+rVV10 with spin–orbit coupling": -0.2}}], "agreement_of_the_methods": "HSE06, r²SCAN+rVV10 and rev-vdW-DF2 agree on the sign of the formation energy from the elements, and span 0.06 eV, or 3% of the largest. HSE06, screened hybrid, r²SCAN+rVV10 and rev-vdW-DF2 agree on its charge at mid-gap. From the vacuum, the 4 functionals' (+1/0) levels span 0.04 eV, or 2% of HSE06's gap. From the vacuum, the 4 functionals' (0/-1) levels span 0.09 eV, or 4% of HSE06's gap.", "states": [{"charge": 1, "method": "HSE06", "net_spin_μB": 0, "structure": "One I lies 0.50 Å outwards from a site of S, with 3 Mo at 2.75 Å.", "Bader_charges_e": ["I -0.14"], "one_electron_levels_in_the_gap_eV": {"HSE06": ["1.99 (×2): empty, 74% on Mo, 12% on Se, 9% on S, 5% on I"], "r²SCAN+rVV10 with spin–orbit coupling": ["1.46 (×4): empty"]}, "charge_correction_eV": 0.79, "nearest_atoms": ["I 0.00 0.00 2.19", "Mo -1.66 0.96 0.22", "Mo 0.00 -1.92 0.22", "Mo 1.66 0.96 0.22", "Se 0.00 0.00 -1.37", "S 1.65 2.86 1.68", "S -1.65 2.86 1.68", "S 1.65 -2.86 1.67", "S 3.30 0.00 1.68", "S -3.30 0.00 1.68", "S -1.65 -2.86 1.68"]}, {"charge": 0, "method": "HSE06", "net_spin_μB": 1, "structure": "One I lies 0.55 Å outwards from a site of S, with 3 Mo at 2.77 and 2.83 (×2) Å.", "largest_moments_μB": ["Mo 0.52", "Mo 0.50", "Mo -0.19", "I 0.08"], "Bader_charges_e": ["I -0.21"], "one_electron_levels_in_the_gap_eV": {"HSE06": ["1.22: up, filled, 64% on Mo, 15% on Se, 11% on S, 10% on I"], "r²SCAN+rVV10 with spin–orbit coupling": ["1.27: filled", "1.52: empty"]}, "nearest_atoms": ["I 0.00 0.00 2.23", "Mo 1.66 0.96 0.23", "Mo 0.04 -1.97 0.20", "Mo -1.68 1.03 0.19", "Se -0.02 -0.01 -1.37", "S 3.29 -0.01 1.67", "S 1.64 2.86 1.67", "S -3.29 0.01 1.65", "S -1.64 -2.86 1.65", "S 1.67 -2.86 1.69", "S -1.64 2.88 1.69"]}, {"charge": -1, "method": "HSE06", "net_spin_μB": 2, "structure": "One I lies 0.68 Å outwards from a site of S, with 3 Mo at 2.92 Å.", "largest_moments_μB": ["Mo 0.64", "Mo 0.64", "Mo 0.64", "I 0.19", "Mo -0.14", "Mo -0.14", "Mo -0.13"], "Bader_charges_e": ["I -0.30"], "one_electron_levels_in_the_gap_eV": {"HSE06": ["1.40 (×2): up, filled, 64% on Mo, 13% on I, 13% on Se, 10% on S", "0.01: down, filled, 61% on Mo, 24% on S, 14% on Se"], "r²SCAN+rVV10 with spin–orbit coupling": ["1.35: filled", "1.38: filled"]}, "charge_correction_eV": 0.72, "nearest_atoms": ["I 0.00 0.00 2.34", "Mo 0.01 -1.96 0.17", "Mo 1.70 0.97 0.17", "Mo -1.70 0.98 0.17", "Se 0.00 0.00 -1.40", "S 1.64 2.84 1.65", "S -1.64 -2.85 1.65", "S 1.65 -2.85 1.66", "S 3.29 -0.01 1.66", "S -3.29 -0.01 1.66", "S -1.64 2.85 1.66"], "next_states_found": [{"higher_by_eV": {"HSE06": 0.07}, "net_spin_μB": 0, "structure": "One I lies 0.58 Å outwards from a site of S, with 3 Mo at 2.85 (×2) and 2.87 Å. Its moments are opposed (a broken-symmetry state), so this isn't a true gap between multiplets."}]}], "run_times": ["r²SCAN+rVV10 single point in our DFT code (48 atoms): 18 s on 4 vCPUs (AMD EPYC).", "r²SCAN+rVV10 rough relaxations of the search, up to eight in turn, in our DFT code, 16 runs (48 atoms): 38 to 9,145 s each on 4 vCPUs (AMD EPYC 9755).", "relaxations with a learned potential, and not DFT (48 atoms): 4 s on one shared H100.", "r²SCAN+rVV10 single point in our DFT code, 5 runs (108 atoms): 32 to 161 s each on 16 vCPUs (AMD EPYC, AMD EPYC 9755, Intel Xeon 6975P-C).", "r²SCAN+rVV10 relaxation in our DFT code, 8 runs (108 atoms): 79 to 390 s each on 16 vCPUs (AMD EPYC 9755, Intel Xeon 6975P-C).", "HSE06 single point in our DFT code (108 atoms): 18 s on one H200.", "HSE06 relaxation in our DFT code, 7 runs (108 atoms): 14 to 34 s each on one H100.", "HSE06 search for a lower electronic state in our DFT code, 3 runs (108 atoms): 39 to 45 s each on one H100.", "r²SCAN+rVV10 search for a lower electronic state in our DFT code, 3 runs (108 atoms): 491 to 711 s each on 16 vCPUs (AMD EPYC 9755).", "screened hybrid single point in our DFT code (108 atoms): 24 s on one H200.", "screened hybrid single point with a search for a lower electronic state in our DFT code, 3 runs (108 atoms): 36 to 113 s each on one H100.", "rev-vdW-DF2 single point in our DFT code (108 atoms): 30 s on 16 vCPUs (AMD EPYC).", "rev-vdW-DF2 relaxation with a search for a lower electronic state in our DFT code, 3 runs (108 atoms): 116 to 372 s each on 16 vCPUs (AMD EPYC 9755).", "r²SCAN+rVV10 spin–orbit single point in our DFT code (108 atoms): 14 s on one H200.", "r²SCAN+rVV10 spin–orbit single point with a search for a lower electronic state in our DFT code, 3 runs (108 atoms): 19 to 40 s each on one H100."]}